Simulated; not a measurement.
{"formula": "V3GaN", "space_group": "Pm-3m", "property": "optical response and colour of a metal", "method": {"name": "r²SCAN", "program": "dft", "known_error": "In our tests on 21 metals, its reflectance near 633 nm missed the measured one by 4 percentage points in the median, but by 19 to 28 in copper, TiN and AuAl₂, and in an earlier test by 38 in VN."}, "notes": ["The spectrum is that of independent particles, without local fields or spin–orbit coupling. The free electrons' damping isn't calculated, but taken as 0.1 eV. The transitions between bands are smeared by 0.1 eV, and their lifetimes, which would smooth peaks and dips, are left out.", "A reflectance is a flat surface's at normal incidence, and the colour is that of its mirror reflection in daylight. They and ε are means over polarisations. The film is free-standing and has that mean ε, and the sunlight is AM1.5G. The sphere is far smaller than the wavelength, and a value for a range is a mean over photon energy.", "These are the figures of the magnetic order that is given, and can change much with that order. The plasma energy and colour can be far off if the moments are false. Its magnetic order, with its orbitals, has less symmetry than the structure, and so adds to any difference between polarisations. Domains, or warmth, would average that part out.", "The lowest plasmon is taken as the first energy at which ε₁ rises through zero with an ε₂ under 2, or under 5 if that zero is sharp. The strongest peak of energy loss can lie far higher. Over 8 eV ε₁ often grazes zero, so the plasmon can be many eV wide, and another zero could have counted. Its energy hasn't been tested against measurement.", "The remaining notes are on the crystal's structure and ground state.", "r²SCAN can give a metal moments that are too large, or that the real one lacks, and can choose the wrong order."], "caution": "The crystal's structure or ground state is in some doubt; see the notes after the results.", "values": {"unscreened_plasma_energy_of_free_electrons_eV": 2.34, "polarisation_of_plasmon_and_onset": "in the direction in which the crystal conducts best", "lowest_plasmon_eV": 15.39, "interband_onset_eV": null, "reflectance_percent": {"450 nm": 50, "550 nm": 48, "633 nm": 51, "650 nm": 51}, "permittivity_at_633_nm": {"ε1": 6.8, "ε2": 22}, "interband_ε2": {"0.5 eV": 73, "0.75 eV": 42, "1 eV": 37, "1.25 eV": 22, "1.5 eV": 17, "2 eV": 21, "3 eV": 17, "5 eV": 9.2}, "colour_CIELAB": {"L*": 76, "a*": 0, "b*": -1, "C*": 1}, "sunlight_absorbed_by_an_opaque_piece_percent": 46, "daylight_through_a_10_nm_film_percent": 22, "width_of_hyperbolic_range_eV": null, "absorption_of_a_small_sphere_in_water_um2_per_um3": {"400 to 700 nm": 12, "700 to 1350 nm": 5.6}, "mean_interband_ε2_from_800_to_2500_nm": 34}, "structure": {"cell": {"a": 3.955}, "sites": [["V", "3c", 0, 0.5, 0.5], ["Ga", "1a", 0, 0, 0], ["N", "1b", 0.5, 0.5, 0.5]], "relaxed_in": "r²SCAN", "starting_structure": "a calculated one from the Alexandria database"}, "ground_state": {"method": "r²SCAN", "program": "dft", "energy_above_hull_meV_per_atom": 72, "magnetic_order": "antiferromagnetic"}, "notes_on_the_results": {"notes": ["The free electrons' plasma energy is 2.34 eV (2.6 at 36° from c, 2.6 at 41° from a and 1.8 at 55° from c). The plasmon is given for light polarised in the direction in which the crystal conducts best. That polarisation's ε₁ first rises through zero at 1.39 eV, but with an ε₂ of 16 that is too damped to count as a plasmon. The lowest zero that is sharp, or has little loss, is the plasmon at 15.39 eV.", "Up to 8 eV, the mean ε₂ of the transitions between bands has local peaks of 25 at 2.4 eV and 12 at 6.0 eV. For light polarised in the direction in which the crystal conducts best, the ε₂ of the transitions between bands is already over 1 at 0.3 eV, the lowest energy that is looked at, so no onset is given. A clear window, in which it stays under 1 just above the plasmon, is looked for only where the plasmon lies under 5 eV.", "The absorption of a small sphere of it in water has no strong, clear peak between 0.5 and 5 eV, but rises to 53 μm² per μm³ by 5 eV. The sphere's plasmon needs ε₁ near −3.5 and a small ε₂.", "From 0.62 eV to 1.38 eV, ε₁ is negative for one polarisation and positive for another, and that is the widest of several such stretches. But to count as hyperbolic it has to be larger in size than ε₂ in both, and no such range is 0.05 eV wide. Within that stretch it comes nearest at 1.27 eV, where ε is −5.0 + 20i at 35° from c and 6.1 + 24i at 55° from a.", "The order of its spins splits polarisations that the structure makes alike, so its contrast between polarisations and any hyperbolic range may owe something to that order, and aren't given as values.", "The remaining notes are on the crystal's structure and ground state.", "Another structure of this formula, one from the Materials Project in space group Cmcm, lies 67 meV per atom below the crystal.", "In its magnetic order, a distortion strains the crystal by up to 2.7%, which is averaged out in the structure that is given."]}, "run_times": {"this_property": ["r²SCAN single point with independent-particle optics (10 atoms, 9×9×9 k-mesh, 128 bands, k·p interpolation between the k-points, spin-polarised): 1.7 min on 16 vCPUs (Intel Xeon)."]}}